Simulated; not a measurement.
{"formula": "NaBi2MnO6", "space_group": "R3", "property": "relaxed structure and formation energy", "method": {"name": "r²SCAN+U (U = 1.7 eV on Mn)", "program": "dft", "known_error": "On oxides and halides with a U in our tests, it missed measured formation enthalpies by 0.03 eV per atom and volumes by 1% on average. Its competing phases and elements may have used any of our builds. Put on one zero, their energies agreed within 0.13 meV per atom in nine of ten, but about one magnetic run in fifty ended in another state."}, "notes": ["A learned potential took the relaxation's first steps, and DFT finished it. No distortion of lower symmetry was looked for, except any that an order of spins or orbitals brings, so the crystal may be unstable against one.", "The values with spin–orbit coupling rest on a further run, with no atom moved and the spins started along c. All the others leave it out. In our tests on four compounds of Pb, formation energies lay 0.12 eV per atom below measured enthalpies on average without the coupling, and 0.03 below with it.", "The hull is built from a list of measured and predicted phases of these elements, in the same method. Most of those were relaxed by a learned potential and then loosely by DFT, which in a few left the potential's cell as it was.", "The energies of the metals with a U, and of O₂, F₂ and Cl₂, each have a shift that is fitted to measured formation enthalpies.", "A label such as Bi1 counts that element's sites, in the structure's order.", "The formation energy is relative to bcc Na, rhombohedral Bi, Mn's fitted energy and O₂'s fitted energy.", "Our list of phases has no other structure of this formula, so none was compared.", "In our tests on oxides, the gap in r²SCAN with a U missed measured ones by 0.5 eV on average, and was about as often too wide as too narrow.", "r²SCAN+U can choose the wrong magnetic order, or give one to a crystal that really has none."], "values": {"formation_energy_eV_per_atom": -1.533, "energy_above_hull_meV_per_atom": 57, "band_gap_eV": 0.62, "gap_is_direct": false, "least_direct_gap_eV": 0.81, "density_g_per_cm3": 7.57, "volume_Å3_per_atom": 12.98, "magnetic_order": "ferromagnetic", "kind_of_order_is_decided_in_this_method": true, "net_moment_μB_per_formula_unit": 2.0, "formation_energy_with_spin_orbit_eV_per_atom": -1.437, "band_gap_with_spin_orbit_eV": 0.61, "dimensions_of_bonding": 3, "is_polar": true, "nearest_neighbours_Å": {"Mn–O": 1.9, "Na–O": 2.22, "Bi–O": 2.27}, "neighbours": {"Na": "6 O (3 at 2.22 and 3 at 2.42 Å) [NaO₆ octahedron, angles 77 to 103°]", "Bi1": "6 O at 2.27 Å", "Bi2": "6 O (3 at 2.35 and 3 at 2.40 Å)", "Mn": "6 O (3 at 1.90 and 3 at 1.92 Å) [MnO₆ octahedron, angles 84 to 95°]", "O1": "1 Mn at 1.92 Å, 1 Na at 2.22 Å and 2 Bi at 2.27 and 2.35 Å", "O2": "1 Mn at 1.90 Å, 2 Bi at 2.27 and 2.40 Å and 1 Na at 2.42 Å"}, "shortest_distances_of_other_pairs_Å": {"Bi–Mn": 3.05, "Na–Bi": 3.12, "Na–Mn": 3.88, "Bi–Bi": 3.92}, "lowest_mixture_of_other_formulas": [{"formula": "Bi4O7", "space_group": "P-1", "share_of_atoms": 0.428, "formation_energy_eV_per_atom": -1.291, "structure_is_from": "the Materials Project"}, {"formula": "Na2Mn3O7", "space_group": "P-1", "share_of_atoms": 0.4, "formation_energy_eV_per_atom": -1.953, "structure_is_from": "the Materials Project"}, {"formula": "Na3BiO4", "space_group": "P2/c", "share_of_atoms": 0.089, "formation_energy_eV_per_atom": -1.601, "structure_is_from": "the Materials Project"}, {"formula": "Bi2O3", "space_group": "P2_1/c", "share_of_atoms": 0.083, "formation_energy_eV_per_atom": -1.373, "structure_is_from": "the Materials Project"}], "energy_above_that_mixture_meV_per_atom": 57}, "structure": {"cell": {"a": 5.558, "c": 14.551}, "sites": [["Na", "3a", 0, 0, 0], ["Bi", "3a", 0, 0, 0.2142], ["Bi", "3a", 0, 0, 0.7263], ["Mn", "3a", 0, 0, 0.5166], ["O", "9b", 0.0177, 0.7424, 0.6007], ["O", "9b", 0.0805, 0.3468, 0.1149]], "relaxed_in": "r²SCAN+U (U = 1.7 eV on Mn)", "before_relaxation": {"source": "a calculated one from the Alexandria database", "space_group": "R3", "cell": {"a": 5.633, "c": 14.982}, "sites": [["Na", "3a", 0, 0, 0], ["Bi", "3a", 0, 0, 0.2137], ["Bi", "3a", 0, 0, 0.7266], ["Mn", "3a", 0, 0, 0.5199], ["O", "9b", 0.009, 0.7366, 0.6035], ["O", "9b", 0.0719, 0.3486, 0.1181]]}}, "notes_on_the_results": {"notes": ["Through its 6 O, Na shares a face with 1 Bi, edges with 3 Bi, and corners with 3 Bi and 6 Mn. Through its 6 O, Bi1 shares a face with 1 Na, edges with 3 Mn, and corners with 3 Na and 6 Bi (Bi–O–Bi 114 to 127°). Through its 6 O, Bi2 shares a face with 1 Mn, edges with 3 Na, and corners with 6 Bi (Bi–O–Bi 114 to 127°) and 3 Mn. Through its 6 O, Mn shares a face with 1 Bi, edges with 3 Bi, and corners with 6 Na and 3 Bi.", "Occupations of the d shells' natural orbitals, out of 1 for each spin, with U = 1.7 eV on Mn: Mn, majority 0.99 × 2, 0.98, 0.49 × 2 and minority 0.32 × 2, 0.14, 0.13 × 2.", "The band gap runs from the top of the valence bands at a point near k = (0.63, −0.53, 0.57) in the minority spin to the bottom of the conduction bands at a point near k = (0.59, −0.17, 0.29) in the other. The least direct gap within one spin lies at the zone-boundary point k = (0, 0, 1.5). Here k is in the reciprocal axes of the conventional cell.", "Spin–orbit coupling changes the gap by at most a third, and on average narrows the direct gaps by under a third of the least one, so the bands are taken not to be inverted by it."]}, "run_times": {"relaxation_and_ground_state": ["The learned potential PET-OMat, first guess at the structure, which DFT may not use (10 atoms): 9 s on 4 vCPUs (AMD EPYC).", "r²SCAN+U single point, 7 runs: from 9 s (10 atoms, 98 k-points, light settings) to 14 s (20 atoms, 49 k-points, spin-polarised, light settings) on 4 vCPUs (Intel Xeon), summing to 85 s.", "r²SCAN+U single point, 8 runs (spin-polarised): from 8 s (20 atoms, 54 k-points, light settings) to 45 s (40 atoms, 98 k-points) on 16 vCPUs (Intel Xeon), summing to 2.2 min.", "r²SCAN+U relaxation (10 atoms, 162 k-points, spin-polarised, 8 steps): 13 s on 16 vCPUs (Intel Xeon).", "r²SCAN+U single point with band energies, 2 runs (10 atoms, 392 k-points, spin-polarised): 12 s (bands at 41 k-points) and 30 s (bands at 175 k-points) on 16 vCPUs (Intel Xeon).", "r²SCAN+U single point with band energies (10 atoms, 98 k-points, bands at 16 k-points, spin-polarised): 15 s on 4 vCPUs (Intel Xeon).", "r²SCAN+U+SOC single point with band energies, 2 runs (10 atoms, 98 k-points): 22 s (with a search for the band edges over many further k-points) and 28 s (bands at 16 k-points) on 16 vCPUs (Intel Xeon).", "Together these used 70 vCPU-minutes."]}}